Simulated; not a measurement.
{"formula": "Ba2MgGa2P4", "space_group": "C2/m", "property": "spin–orbit splittings at the band edges", "method": {"name": "r²SCAN with spin–orbit coupling", "program": "dft", "known_error": "In our tests on 11 semiconductors with no atom heavier than tellurium, r²SCAN's split-off energies were typically 5% under the measured ones (in Carrier and Wei, arXiv:cond-mat/0403409), while its gaps are usually too narrow, and its spin splittings have had only one test against measurement (Sakano et al., arXiv:1205.3005)."}, "notes": ["The bands, and so the gap, were made self-consistent with spin–orbit coupling, with no atom moved.", "The crystal has an inversion, which with time reversal keeps every level twofold, so no band's spins are split.", "Coordinates of k are in the reciprocal axes of the conventional cell."], "values": {"r²SCAN_gap_without_the_coupling_eV": 0.54, "r²SCAN_gap_with_the_coupling_eV": 0.54, "valence_top_at": "near k = (0.02, 0.32, 0)", "conduction_bottom_at": "zone-boundary point k = (0, 0, 0.5)", "valence_spin_splitting_meV": 0, "valence_spin_splitting_coefficient_α_eV_Å": 0, "conduction_spin_splitting_meV": 0, "conduction_spin_splitting_coefficient_α_eV_Å": 0}, "structure": {"cell": {"a": 15.57, "b": 3.944, "c": 7.37, "beta": 108.85}, "sites": [["Ba", "4i", 0.1223, 0, 0.5443], ["Mg", "2a", 0, 0, 0], ["Ga", "4i", 0.3335, 0, 0.0152], ["P", "4i", 0.214, 0, 0.1839], ["P", "4i", 0.4794, 0, 0.2307]], "relaxed_in": "r²SCAN", "starting_structure": "a calculated one from the Alexandria database"}, "ground_state": {"method": "r²SCAN", "program": "dft", "energy_above_hull_meV_per_atom": 72, "magnetic_order": "none"}, "notes_on_the_results": {"notes": ["Without the coupling, neither edge is a threefold level that lies clear of the other bands, so no split-off energy is given.", "The remaining notes are on the crystal's structure and ground state.", "At its size, the gap in r²SCAN is typically 20 to 40% too narrow, by our tests, and can be under half the real one."]}, "run_times": {"this_property": ["r²SCAN+SOC single point with band energies (9 atoms, 80 k-points, with a search for the band edges over many further k-points): 16 s on 16 vCPUs (AMD EPYC)."]}}